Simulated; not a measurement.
{"reaction": "SeH(nPr) → SeH + nPr", "what": "Loss of nPr from hydrido(propyl)selenium as a radical, in the gas", "ligands": {"nPr": "propyl"}, "about": "Each species is calculated as one uncharged molecule in vacuum, in its lowest form found, whatever its form in a real solid, liquid or vapour. Molecules are chosen to fill series, and some have never been made.", "series": ["Loss of nPr from MH(nPr) as a radical, in the gas", "Loss of X from SeHX as a radical, in the gas", "Loss of nPr from Se(nPr)Z as a radical, in the gas"], "method": {"program": "The DFT code, in Gaussian basis sets, with all electrons and scalar relativity (X2C).", "structures": "Shapes, conformers and spins were searched with the learned potential OrbMol-v2. The lowest few of each spin were then relaxed in PBE0-D3(BJ), which also gave the harmonic vibrations. That used x2c-TZVPPall on C and H, and the energies' basis on other atoms.", "energies": "Single points on those structures, each with a search for lower electronic states, in x2c-TZVPPall (quadruple zeta from K on) with added diffuse functions, and with no counterpoise correction. Open shells are unrestricted, and so is a singlet where that lowers it. Each species has the spin that is lowest in ωB97M-V, which is the main method. ωB97M(2) is a double hybrid.", "CCSD(T)": "On restricted Hartree–Fock orbitals, in x2c-TZVPPall, plus MP2's change on going to x2c-QZVPPall with added diffuse functions. Hf to Hg instead have cc-pwCVTZ-PP and cc-pwCVQZ-PP, with core potentials. The valence is correlated, with any shells just under it, and the rest is frozen. It isn't extrapolated to a complete basis.", "thermal_terms": "An ideal gas at 1 bar, of rigid rotors with PBE0-D3(BJ)'s unscaled harmonic vibrations. The entropy of modes under about 100 cm⁻¹ is damped by Grimme's formula. Only one conformer counts, so entropies and free energies of floppy molecules are rough. All the methods share these terms, and the spin–orbit shift.", "charges_and_bond_orders": "Intrinsic charges and spin populations come from the DFT code's own form of intrinsic atomic orbitals, and bond orders are Wiberg–Mayer indices in similar orbitals.", "spin_orbit_coupling": "Only degenerate radicals' first-order lowering is counted, from their PBE0 orbitals, or for a free atom from the DFT code's built-in PBE atom."}, "check_against_measurements": "On 36 measured main-group bond enthalpies (nearly all to H, halogens or alkyls, and none of them to Ga or In), ωB97M-V is off by a mean of 10 kJ/mol (3.1%), and passes the marks that were set beforehand. Its changes between like molecules are 18% off, and 40 of the 40 clear ones have the right sign. The other methods' mean errors are PBE0-D3(BJ) 4.7% on 39, r²SCAN-D4 5.4% on 39, ωB97M(2) 3.3%, CCSD(T) 3.3% on 38. Cases that the two ωB97M functionals were probably fitted to don't count for those.", "check_of_the_search": "Of 139 random reactions that were searched again, with 2.5 times the effort and other random starts, 0 of 263 species and 2 of 32 saddles came out over 4 kJ/mol lower. The largest fall in a barrier was 41 kJ/mol (13%). The reaction enthalpies moved by a mean of 0.1 kJ/mol (0.04%). That leaves out 1 whose repeat hadn't ended.", "products_less_reactants": {"enthalpy_at_298_K_kJ_per_mol": {"ωB97M-V": 258.0, "PBE0-D3(BJ)": 258.6, "r²SCAN-D4": 243.9, "ωB97M(2)": 269.4, "CCSD(T)": 264.2}, "agreement": "The 5 values agree on its sign. They span 26 kJ/mol, or 10% of ωB97M-V's.", "its_parts_kJ_per_mol": {"ωB97M-V electronic energy": 284.6, "spin–orbit shift": -10.6, "PBE0-D3(BJ) zero-point energy": -21.4, "heating to 298 K": 5.4}, "PBE0-D3(BJ)_entropy_at_298_K_J_per_mol_K": 156, "ωB97M-V_Gibbs_energy_at_1_bar_kJ_per_mol": {"298 K": 211, "500 K": 179, "700 K": 147}, "D3(BJ)_dispersion's_part_of_PBE0's_value_kJ_per_mol": 7.8}, "the_broken_bond_in_PBE0-D3(BJ)": {"ligand": "nPr", "distances_Å": {"Se–C": 1.955}, "bond_order": 1.0, "relaxed_force_constant_N_per_m": 245, "ligand's_intrinsic_charge_e": -0.03, "ligand's_Bader_charge_e": -0.03, "electronic_energy_to_part_the_unrelaxed_fragments_kJ_per_mol": 313, "their_relaxation_afterwards_kJ_per_mol": {"the rest": 0, "the ligand": -28}}, "ceilings_on_the_rate": {"method": "A rough ceiling, as no path was searched: the equilibrium constant, times the rate at which the two products would rejoin if every collision of hard spheres 5 Å across did so, and at most kT/h. A barrier to rejoining, a change of spin or the need to line up makes the real rate lower, perhaps by powers of ten. It's the forward rate alone, in the high-pressure limit, so a small molecule at a reactor's pressure can be far slower, and a surface far faster. The rates aren't checked against measurements, and an error of 10 kJ/mol changes one 8-fold at 300 °C. The methods share their entropies, whose error can be tenfold too, and isn't in the spread.", "200 °C": {"log10_of_the_rate_per_s": {"ωB97M-V": -10.4, "PBE0-D3(BJ)": -10.5, "r²SCAN-D4": -8.9, "ωB97M(2)": -11.7, "CCSD(T)": -11.1}, "spread_across_methods_in_powers_of_ten": 2.8, "in_ωB97M-V": {"set_by": "the products' parting", "ΔH_kJ_per_mol": 259, "log10_of_the_prefactor_of_exp(−ΔH/RT)_per_s": 18.2}}, "300 °C": {"log10_of_the_rate_per_s": {"ωB97M-V": -5.5, "PBE0-D3(BJ)": -5.5, "r²SCAN-D4": -4.2, "ωB97M(2)": -6.5, "CCSD(T)": -6.0}, "spread_across_methods_in_powers_of_ten": 2.3, "in_ωB97M-V": {"set_by": "the products' parting", "ΔH_kJ_per_mol": 259, "log10_of_the_prefactor_of_exp(−ΔH/RT)_per_s": 18.2}}, "400 °C": {"log10_of_the_rate_per_s": {"ωB97M-V": -2.0, "PBE0-D3(BJ)": -2.0, "r²SCAN-D4": -0.9, "ωB97M(2)": -2.9, "CCSD(T)": -2.5}, "spread_across_methods_in_powers_of_ten": 2.0, "in_ωB97M-V": {"set_by": "the products' parting", "ΔH_kJ_per_mol": 259, "log10_of_the_prefactor_of_exp(−ΔH/RT)_per_s": 18.1}}}, "species": [{"species": "SeH(nPr)", "name": "hydrido(propyl)selenium", "formula": "C3H8Se", "spin": "singlet", "starts_relaxed": {"by the learned potential": 32, "by DFT, until clearly higher": 3}, "in_PBE0-D3(BJ)": {"bonds_to_the_centre": [{"ligand": "H", "count": 1, "distances_Å": {"Se–H": 1.467}, "bond_order": 0.98, "relaxed_force_constant_N_per_m": 344, "ligand's_intrinsic_charge_e": 0.06}, {"ligand": "nPr", "count": 1, "distances_Å": {"Se–C": 1.955}, "bond_order": 1.0, "relaxed_force_constant_N_per_m": 245, "ligand's_intrinsic_charge_e": -0.03}], "angles_degrees": {"C–Se–H": [95]}, "centre's_charge_e": {"intrinsic": -0.04, "Bader": 0.15}, "dipole_moment_D": 1.62, "highest_filled_level_eV": -6.44, "orbital_gap_eV": 6.06, "zero_point_energy_kJ_per_mol": 267.6, "entropy_at_298_K_J_per_mol_K": 335, "strongest_harmonic_infrared_bands_[cm⁻¹,km/mol]": [[1239, 20], [3045, 34], [3075, 18], [3120, 49], [3134, 20]], "atoms_Å": "Se 0.000 0.000 0.000; H 0.405 0.288 -1.380; C -1.668 3.963 0.127; C -0.641 2.851 -0.023; C -1.270 1.481 0.115; H -2.453 3.882 -0.629; H -1.204 4.945 0.021; H -2.148 3.926 1.108; H 0.149 2.961 0.724; H -0.151 2.927 -0.998; H -1.727 1.355 1.099; H -2.048 1.318 -0.631"}}, {"species": "SeH", "name": "selenium monohydride", "formula": "HSe", "spin": "doublet", "⟨S²⟩_in_ωB97M-V": 0.753, "starts_relaxed": {"by the learned potential": 8, "by DFT, until clearly higher": 1}, "in_PBE0-D3(BJ)": {"bonds_to_the_centre": [{"ligand": "H", "count": 1, "distances_Å": {"Se–H": 1.468}, "bond_order": 0.99, "relaxed_force_constant_N_per_m": 346, "ligand's_intrinsic_charge_e": 0.09}], "centre's_charge_e": {"intrinsic": -0.09, "Bader": 0.09}, "centre's_intrinsic_spin_population": 1.02, "dipole_moment_D": 0.48, "highest_filled_level_eV": -6.99, "orbital_gap_eV": 2.6, "zero_point_energy_kJ_per_mol": 14.5, "entropy_at_298_K_J_per_mol_K": 205, "strongest_harmonic_infrared_bands_[cm⁻¹,km/mol]": [[2429, 10]], "atoms_Å": "Se 0.000 0.000 0.000; H -0.220 0.365 1.405"}}, {"species": "nPr", "name": "propyl radical", "formula": "C3H7", "smiles": "[CH2]CC", "spin": "doublet", "⟨S²⟩_in_ωB97M-V": 0.753}], "run_times": ["search over shapes, conformers and spins, with the learned potential OrbMol-v2, 3 runs (2 to 12 atoms): 12 to 42 s each on 4 vCPUs (AMD EPYC).", "PBE0-D3(BJ) relaxations and vibrations, in the DFT code, 3 runs (2 to 12 atoms): 8 to 187 s each on 4 vCPUs (AMD EPYC).", "single points in four functionals, with PBE0's charges and bond orders, in the DFT code, 3 runs (2 to 12 atoms): 10 to 95 s each on 4 vCPUs (AMD EPYC).", "CCSD(T) in a triple-zeta basis, and MP2 in a quadruple-zeta one, in the DFT code (12 atoms): 34 s on 16 vCPUs (AMD EPYC).", "CCSD(T) in a triple-zeta basis, and MP2 in a quadruple-zeta one, in the DFT code (2 atoms): 4 s on 4 vCPUs (AMD EPYC).", "CCSD(T) in a triple-zeta basis, and MP2 in a quadruple-zeta one, in the DFT code (10 atoms): 22 s on 8 vCPUs (AMD EPYC).", "PBE0-D3(BJ) single points of the two unrelaxed fragments, in the DFT code (2 atoms): 6 s on 4 vCPUs (AMD EPYC)."]}